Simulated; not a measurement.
{"formula": "Ti2FePtSb2", "space_group": "I-42d", "property": "point defect", "of": {"defect": "Sb vacancy"}, "method": {"name": "HSE06 supercell at one k-point, with the atoms held where r²SCAN left them after a search in PBEsol, and corrected for its size", "program": "VASP 6.6.1, with our DFT code for the band gap and the permittivities, and pydefect 0.10.1 for the correction"}, "notes": ["Charges from +3 to −3 were calculated, in a supercell of 60 atoms whose images lie 11.3 Å apart. There, at one mean-value k-point, away from Γ, VASP relaxed 22 defect structures with PBEsol, and then, with r²SCAN, the best at each charge that the defect held. A relaxation stops, often at its first step in the second functional, once it is predicted to gain under 4 meV more in the first or 8 meV in the second, and that gain is counted. One that runs out of steps may have up to 50 meV left. The size correction (after Kumagai and Oba) uses a static permittivity of 32 to 34 by axis.", "Each charge's spin was chosen at a k-point that splits degenerate levels, and in PBEsol unless another came close there, so a higher one may be the true one.", "HSE06 may make the gap of a non-magnetic compound of Fe far too wide, as it does pyrite's by over 1 eV, so levels may lie nearer one edge or both than is given."], "caution": "Some of these results are doubtful; see the notes after them.", "structure": {"cell": {"a": 6.056, "c": 11.966}, "sites": [["Ti", "8d", 0.2374, 0.25, 0.125], ["Fe", "4a", 0, 0, 0], ["Pt", "4b", 0, 0, 0.5], ["Sb", "8d", 0.769, 0.25, 0.125]], "relaxed_in": "r²SCAN", "starting_structure": "a calculated one from the Open Quantum Materials Database"}, "values": {"host_band_gap_eV": 1.59}, "ground_state": {"method": "r²SCAN", "program": "our DFT code", "energy_above_hull_meV_per_atom": 0, "magnetic_order": "none"}, "notes_on_the_results": {"notes": ["VASP then ran HSE06 on six of the defect's structures and on the perfect cell, with the atoms held. Those are the states that were stable in r²SCAN or might become so, and the hybrid hasn't tested any other charge. The valence-band top is the perfect cell's highest level, moved by r²SCAN's step from its k-point to the true top, and the gap of 1.6 eV is HSE06's by our DFT code. These values leave out spin–orbit coupling, which narrows the ground state's gap by 0.05 eV.", "The study in r²SCAN has these doubts. The closed shell at a charge of +1 came out unstable beside a stable open one, from whose structure it wasn't started. So a lower form or spin of it may have been missed, and its energy and levels aren't settled. That charge may be the lowest in mid-gap, so the energy there isn't settled. A separate search, for the crystal's doping limits, found this defect lower, with a formation energy at the valence-band top of 8.03 eV at a charge of −4. So which charges are stable isn't settled, nor is any level or energy that this undercuts. The hybrid ran only on its structures, so a level beside a charge of +1 and −4 isn't settled here either.", "As the Fermi level rises through the gap, the defect's charge seems to go from +2 to −2, then −3. (+2/−2) isn't settled: at a charge of +1, a further electron may well be held like the one before it, but this method can't show by how much. Whatever that state's energy, the charges +2 and 0 cross 1.00 eV above the valence-band top and 0.60 eV below the conduction-band bottom. The charge of −2 may not be stable at all, since the state at a charge of +1 may lie lower. (−2/−3) isn't settled, and came out 1.50 eV above the valence-band top and 0.09 eV below the conduction-band bottom.", "Counting from the valence-band top, the study from r²SCAN's energies, in the same gap, has (+2/0) at 0.52 eV; (0/−1) at 0.68 eV; (−1/−2) at 0.79 eV; (−2/−3) at 1.03 eV. Not all of that study's levels are settled.", "At a charge of +2, with one unpaired electron, its 2 nearest Fe (at first 2.55 Å away) move about 0.15 Å inwards, its 2 nearest Pt (at first 2.68 Å away) move about 0.1 Å inwards, and its 5 nearest Ti (at first 2.84 to 3.03 Å away) move about 0.05 Å outwards. At a charge of −2, with three unpaired electrons, its 2 nearest Fe (at first 2.55 Å away) move about 0.1 Å outwards, its 2 nearest Pt (at first 2.68 Å away) move about 0.05 Å inwards, and its 5 nearest Ti (at first 2.84 to 3.03 Å away) move about 0.1 Å inwards. At a charge of −3, with two unpaired electrons, its 2 nearest Fe (at first 2.55 Å away) move about 0.1 Å outwards, its 2 nearest Pt (at first 2.68 Å away) move about 0.05 Å inwards, and its 5 nearest Ti (at first 2.84 to 3.03 Å away) move about 0.1 Å inwards.", "At a charge of +2, −2 and −3 the host's own atoms have taken moments in the hybrid, which the runs without spin lack. That can make it far too stable, so these levels and energies can't be trusted. This method has missed carriers that trap themselves on low-spin Co in its oxides, so it may miss one on Fe and Pt here, and a level near a band edge may in truth be deeper. That near the conduction-band bottom, and at so high a charge, (−2/−3) may not lie in the gap at all, given the error of the correction for the cell's size.", "These further numbers aren't settled. By HSE06's own states, at +2, +1, 0, −1, −2 and −3, (+2/−2) lies 0.76 eV below the conduction-band bottom, and (+2/+1) lies 4.32 eV inside the conduction band. A level so far inside a band says little of the defect, since one of its two states is then far from the lowest at its charge.", "The remaining notes are on the crystal's structure and ground state.", "Without spin–orbit coupling, a narrow gap in r²SCAN of a compound of Sb, Te, Hg or Tl can be too wide as well as too narrow."], "on_the_method": {"known_error": "This sort of defect wasn't checked systematically, but donors' levels deeper than 0.1 eV were 0.3 eV from measured ones on average, and anion vacancies' 0.5 eV."}}, "run_times": {"this_property": ["Our DFT code, r²SCAN single point (12 atoms, 75 k-points): 9 s on 4 vCPUs (AMD EPYC).", "Our DFT code, HSE06 single point with band energies (12 atoms, 75 k-points, bands at 4 k-points): 1.8 min on 16 vCPUs (AMD EPYC).", "Our DFT code, r²SCAN single point with band energies (12 atoms, 5×5×5 k-mesh, bands at 4 k-points): 9 s on 4 vCPUs (AMD EPYC).", "Our DFT code, r²SCAN DFPT Γ-point phonons, permittivity and Born charges with their ground state (12 atoms, 5×5×5 k-mesh, further k-points of its own for the field's response): 55 s on 16 vCPUs (AMD EPYC).", "pydefect, finite-size charge corrections, 30 runs: 2 to 3 s each on 4 vCPUs (AMD EPYC), summing to 71 s.", "Its runs, timed or not, include those on the perfect crystal, and the semilocal search for the defect's structures."]}}